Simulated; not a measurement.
{"material": "P6₃/mmc Ti₂GaC(0001) on P-31c Ti₃O(0001)", "family": "joints between two conductors", "design": {"substrate": "Ti3O", "film": "Ti2GaC", "fit": 1}, "method": "One abrupt interface between two stoichiometric slabs in vacuum, at 0 K, with the film strained to the substrate. Indices are on the axes of each space group's standard setting. Each crystal was relaxed beforehand in r²SCAN+rVV10 in VASP. The learned potential PET-MAD ranked its faces and endings, and with D3 chose the arrangement, and but for magnetic metals and some other magnets set the film's thinning and inner displacements and each slab's far face, which DFT holds as they are. r²SCAN+rVV10 in our DFT code (PAW, 480 eV, dipole correction) relaxed up to 6 Å on each side of the interface, and the same atoms of each slab alone, for up to three pairs of endings. The values are those of the pair with the highest work of separation less the cost of its two cuts, which is the potential's less what the bare slabs gain in DFT.", "check_against_measurements": {"summary": "The works were compared with published values for 30 pairs. The 6 pairs of solid elements, whose values rest on estimated surface energies, were 0.27 J/m² off (root mean square), but the 24 of a metal on a carbide, nitride or boride, mostly measured as liquid drops and then raised by 28% (the median by which the solid metals' calculated surface energies exceed their liquids' measured surface tensions), were 1.3 J/m² too high on average, and their differences hardly beat predicting none (1.15 against 1.26 J/m²). The work functions of 41 faces, nearly all of elements, were 0.31 eV off, and 0.11 eV too low on average. Works between other compounds, and the distance, are unchecked. About a fifth of the library was added after this comparison: most of its magnets, ordered alloys and semimetals, every crystal of over 24 atoms, and those with Pr, Nd or a noble gas.", "properties": {"work of separation": {"bar": "missed, with an error in a change of 1.18 J/m², against a bar of 0.45 and 1.44 for predicting no change", "least_change_taken_as_resolved": "1.45 J/m²"}, "contact potential": {"bar": "missed, with an error in a change of 0.41 eV, against a bar of 0.30 and 0.82 for predicting no change", "least_change_taken_as_resolved": "0.45 eV"}}}, "warnings": ["Nothing tests how far the two crystals would react in time, or whether this interface could be grown. Other faces, endings or oxygen contents can give very different values."], "substrate": {"formula": "Ti3O", "space_group": "P-31c", "lattice_lengths_A": [5.127, 5.127, 9.462], "face": "(0001)", "cells_in_the_ending": 1, "outer_planes_before_relaxing": "O, Ti₃ at 1.3 Å (the cut goes through a plane of O₂, and leaves it partly filled, with O)", "on_the_relaxed_bare_face": "each element's outermost atom lies at a depth of 0.0 Å for O and 1.0 Å for Ti", "bare_work_function_eV": 4.1}, "film": {"formula": "Ti2GaC", "space_group": "P6_3/mmc", "lattice_lengths_A": [3.064, 3.064, 13.316], "face": "(0001)", "cells_in_the_ending": 1, "outer_planes_before_relaxing": "Ti, C at 1.1 Å, Ti at 2.3 Å", "on_the_relaxed_bare_face": "each element's outermost atom lies at a depth of 0.0 Å for Ti, 1.2 Å for C and 4.6 Å for Ga", "note": "The lattice lengths are the unstrained crystal's, and the bare levels the strained film's.", "bare_work_function_eV": 4.75}, "fit": "3 cells of Ti₂GaC(0001) on 1 of Ti₃O(0001), with [1-100] along [11-20], in 22.8 Å² and 48 atoms; the film is strained by −3.4% and −3.4% in the plane and +1.9% along its normal", "values": {"work_of_separation_J_per_m2": 4.79, "shortest_distance_across_A": 2.11, "contact_potential_eV": 0.65}, "standard_errors": {"work_of_separation_J_per_m2": 0.07, "contact_potential_eV": 0.29, "shortest_distance_across_A": 0.43}, "definitions": {"work_of_separation_J_per_m2": "The energy to part the interface into two relaxed slabs, with the film still strained.", "shortest_distance_across_A": "The shortest distance between an atom of the substrate and one of the film.", "contact_potential_eV": "The film's work function less the substrate's, on the bare faces that join.", "standard_errors": "Rough allowances for tied endings, a field in a slab, charge in r²SCAN's bands or a semimetal's gap on the k-mesh. They aren't statistical, and leave out the method's own error."}, "search": ["the learned potential PET-MAD, with D3's dispersion, relaxed 96 placings of 6 pairs of endings, and has a work of separation of 5.06 J/m² for this one", "Ti₃O ends, before relaxing and in one cell of its face, in O, Ti₃ at 1.3 Å (the cut goes through a plane of O₂, and leaves it partly filled, with O)", "Ti₂GaC ends, before relaxing and in one cell of its face, in Ti, C at 1.1 Å, Ti at 2.3 Å"], "other_endings": ["in the same DFT with Ti₃O ending in O₂, Ti₃ at 1.3 Å, which ranks 0.28 J/m² behind: contact potential +0.12 eV and work of separation 4.63 J/m², with a bare work function of 4.63 eV for Ti₃O and Ti–O nearest across (its joined cell's furthest atom, of O, moved 0.05 Å)", "in the same DFT with Ti₃O ending in Ti₃, Ti₃ at 2.2 Å, which ranks 0.29 J/m² behind: contact potential +0.07 eV and work of separation 4.64 J/m², with a bare work function of 4.68 eV for Ti₃O and Ti–Ti nearest across (its joined cell's furthest atom, of Ti, moved 0.03 Å)", "another pair of endings ties with the first, in this ranking or in the potential's alone, so its values could have come first"], "bonding": "shortest distance across 2.11 Å (Ti–O, the film's atom first); contacts within 1.17 times their covalent radii and 0.7 Å of both atoms' shortest: Ti–O 13.2 per nm² at 2.11 Å", "structure": {"cell_A": [[5.127, 0.0, 0.0], [-2.563, 4.44, 0.0], [0.0, 0.0, 40.32]], "symbols": "O Ti Ti Ti Ti Ti Ti O O Ti Ti Ti Ti Ti Ti O O Ti Ti Ti Ti Ti Ti O Ga Ti C Ti Ga Ti C Ti Ga Ti C Ti Ga Ti C Ti Ga Ti C Ti Ga Ti C Ti", "substrate_atoms": 24, "positions_from_the_learned_potential_A": [[5.12, 0.0, 6.95], [3.38, 3.02, 7.95], [0.91, 4.44, 7.95], [0.82, 1.43, 7.96], [-0.83, 1.48, 10.16], [-0.87, 4.41, 10.16], [1.7, 2.98, 10.16], [2.56, 4.44, 11.39], [0.0, 2.96, 11.4], [0.83, 1.48, 12.65], [0.87, 4.41, 12.65], [-1.69, 2.98, 12.65], [1.74, 2.96, 14.87], [1.7, 0.03, 14.87], [4.26, 1.46, 14.87], [5.13, 0.0, 16.12], [2.56, 1.48, 16.12], [3.39, 2.96, 17.37], [3.43, 0.03, 17.37], [0.87, 1.45, 17.37], [-0.84, 1.5, 19.6], [-0.84, 4.43, 19.6], [1.69, 2.96, 19.59], [0.0, 2.96, 20.81], [-0.0, 2.97, 33.37], [0.85, 1.49, 31.19], [1.71, 2.97, 30.02], [-0.0, 2.97, 28.85], [0.85, 1.49, 26.65], [0.0, 2.97, 24.47], [1.71, 2.97, 23.29], [0.83, 1.52, 22.11], [-0.0, 0.01, 33.37], [-1.71, 2.97, 31.19], [1.71, 0.01, 30.02], [-0.0, 0.01, 28.85], [-1.71, 2.97, 26.65], [0.0, 0.01, 24.45], [1.71, 0.01, 23.29], [-1.67, 2.96, 22.11], [2.56, 1.49, 33.37], [3.42, 0.01, 31.19], [4.27, 1.49, 30.02], [2.56, 1.49, 28.85], [3.42, 0.01, 26.65], [2.56, 1.49, 24.45], [-0.86, 1.48, 23.29], [0.84, 4.41, 22.11]], "relaxed_positions_A": [[5.12, 0.0, 6.95], [3.38, 3.02, 7.95], [0.91, 4.44, 7.95], [0.82, 1.43, 7.96], [-0.83, 1.48, 10.16], [-0.87, 4.41, 10.16], [1.7, 2.98, 10.16], [2.56, 4.44, 11.39], [0.0, 2.96, 11.4], [0.83, 1.48, 12.65], [0.87, 4.41, 12.65], [-1.69, 2.98, 12.65], [1.74, 2.96, 14.87], [1.7, 0.03, 14.87], [4.26, 1.46, 14.87], [5.13, 0.0, 16.12], [2.56, 1.48, 16.12], [3.38, 2.96, 17.37], [3.43, 0.03, 17.37], [0.87, 1.45, 17.37], [-0.84, 1.5, 19.58], [-0.84, 4.42, 19.58], [1.68, 2.96, 19.58], [0.0, 2.96, 20.81], [-0.0, 2.97, 33.4], [0.85, 1.48, 31.22], [1.71, 2.96, 30.04], [-0.0, 2.96, 28.87], [0.86, 1.48, 26.68], [0.0, 2.96, 24.49], [1.71, 2.96, 23.31], [0.83, 1.52, 22.11], [-0.0, 0.01, 33.4], [-1.71, 2.96, 31.22], [1.71, 0.0, 30.04], [-0.0, 0.0, 28.87], [-1.71, 2.96, 26.68], [0.0, 0.0, 24.46], [1.71, 0.0, 23.31], [-1.66, 2.96, 22.11], [2.56, 1.49, 33.4], [3.42, 0.0, 31.22], [4.27, 1.48, 30.04], [2.56, 1.48, 28.87], [3.42, 0.0, 26.68], [2.56, 1.48, 24.46], [-0.85, 1.48, 23.31], [0.83, 4.4, 22.11]], "largest_force_eV_per_A": 0.029}, "run_times": ["structure search with the learned potential PET-MAD and D3 (48 atoms): 107 s on 16 vCPUs (AMD EPYC).", "r²SCAN+rVV10 relaxation of a slab in our DFT code, 7 runs (24 to 48 atoms): 21 to 87 s each on 16 vCPUs (AMD EPYC, Intel Xeon).", "r²SCAN+rVV10 single point of a slab in our DFT code, 7 runs (24 to 48 atoms): 24 to 164 s each on 16 vCPUs (AMD EPYC, Intel Xeon)."]}